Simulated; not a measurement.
{"material": "amorphous SiO₂/largely crystalline HfO₂ with an oxide layer of 75% Sr and 25% V", "family": "dipole layers between amorphous silica and largely crystalline hafnia", "design": {"dopant": "V", "codopant": "Sr", "share": 75}, "added_cations_1e14_per_cm2": {"Sr": 5.44, "V": 1.81}, "method": "Learned potentials made this structure. NEP89 quenched the two films, and PET-MAD relaxed them, and then, with every mass set to 25 u, melted the middle of the stack at 5000 K, held it at 3200 K for 4.5 ps, cooled it to 1400 K in 9 ps and then to 100 K, and relaxed it. r²SCAN at 500 eV (PAW, Γ point, dipole correction) then relaxed it for up to 12 steps, towards 0.12 eV/Å. Atoms tagged 0 stayed where the potentials put them, and those tagged 2 moved as one body. The undoped stacks' and crystalline oxides' values were calculated beforehand in the DFT code, with the same PAW files. A threshold shift is the vacuum step of a blank, which is the same stack with a layer of HfO₂, less this stack's.", "check_against_measurements": "This method missed its check: for six elements, differences between mean shifts were 0.32 V off, where 0.25 was allowed and predicting no change gives 0.44. That supports a large change's direction, and not its size. The other quantities are unchecked. Measured with Sr alone, in other stacks: the most negative of five caps of unknown dose (Kirsch et al., Applied Physics Letters, 2008), whose shifts were 0.25 to 0.6 V in size (Sivasubramani et al., VLSI Symposium 2007). No measured shift was compared for V.", "limits": "There is no silicon channel, gate metal or fixed charge, and the layer was put at the interface by hand. The potentials have no explicit long-range electrostatics. PET-MAD's energies favour large dipoles more than r²SCAN's do, so it probably exaggerates differences between layers. The slab's free faces can set its gap. The melt's height is fixed by an assumed volume for each oxide, which the added thickness mostly repeats.", "note": "This is one small glass. Its step scatters from glass to glass by 0.6 to 1.2 V, depending on the layer, so only the mean of many is a prediction. A state's shares are as the DFT code divides it among the atoms, and another division would give other shares.", "zero_of_the_shifts": "The blank only adds HfO₂ to HfO₂, which should shift nothing, yet its vacuum step lies 0.26 ± 0.05 V from that of the stack with no layer, for an unknown cause. So the zero of these shifts is unsure by about that much, and those from the blank were mostly more negative than the measured ones.", "threshold_shift_of_all_cells_V": {"mean": -0.966, "standard_error": 0.083, "cells": 128, "mean_from_the_stack_with_no_layer": -0.702}, "r2SCAN": {"vacuum_step_hafnia_less_silica_eV": -0.739, "slab_gap_eV": 2.006, "highest_filled_state_shares": {"O": 0.94, "Si": 0.01, "Hf": 0.04, "Sr": 0.01, "V": 0.0}, "lowest_empty_state_shares": {"O": 0.24, "Si": 0.01, "Hf": 0.02, "Sr": 0.01, "V": 0.73}, "threshold_shift_V": -0.884, "largest_force_left_eV_per_angstrom": 0.775, "dopants": {"Sr": {"effective_coordination_number": 4.73, "oxygen_bond_angstrom": 2.501, "share_of_its_oxygens_on_Si": 0.59, "share_of_its_oxygens_on_Hf": 0.41}, "V": {"effective_coordination_number": 3.76, "oxygen_bond_angstrom": 1.717, "share_of_its_oxygens_on_Si": 0.12, "share_of_its_oxygens_on_Hf": 0.5}}, "Si_O_Si_bridges": 42, "oxygens_on_one_Si": 12, "O_O_bonds": 0}, "structure_from_the_learned_potentials": {"cell_angstrom": [10.5, 10.5, 29.0], "elements": "O Si O Si O O O Si Si Si Si O O O O O O O Si O O O O O O O O Si Si O O O Si Si Si Si O O O O O Si O Si Si O O Si O O O Si Si Si O O Si O O O O O O O O O O Si Si O O Si O O O O Hf O Hf O Hf O O O O O O O Hf O O O O Hf O Hf Hf Hf Hf Hf O O O O O O O O Hf Hf O O O O O O O O Hf Hf O O Hf O Hf O O Hf O Hf O Hf O O Hf O Hf O Hf Hf O Hf O O Sr O Sr Sr O O O O O O Sr O O Sr O V Sr V O", "tags": "1110001101110111100011001101110100101100111100011110000000010000010000011221121111111212211212212211222212111121112221121222222221121121221211221111111111111111111", "positions_angstrom": [[10.372, 3.046, 10.845], [2.79, 10.121, 13.368], [7.754, 2.552, 10.074], [8.991, 2.382, 6.244], [5.299, 9.043, 7.143], [9.316, 6.219, 5.158], [1.294, 9.509, 13.273], [10.312, 10.252, 10.311], [4.609, 7.704, 7.726], [0.128, 1.318, 16.382], [3.343, 2.31, 12.149], [1.417, 0.062, 10.131], [9.418, 9.768, 7.506], [9.799, 10.139, 11.855], [6.826, 5.726, 9.452], [2.392, 6.796, 12.994], [4.212, 5.207, 9.517], [3.86, 3.095, 8.031], [1.38, 1.75, 6.603], [6.755, 5.609, 5.151], [4.146, 7.246, 15.49], [4.803, 7.64, 9.317], [10.026, 8.776, 5.157], [5.055, 3.831, 5.892], [2.253, 3.553, 12.063], [9.142, 0.582, 9.547], [8.08, 2.36, 7.598], [5.418, 6.209, 10.022], [1.165, 4.052, 10.963], [0.736, 5.536, 11.449], [10.437, 7.407, 7.356], [4.688, 2.863, 12.75], [5.292, 5.45, 5.824], [2.692, 6.386, 6.175], [2.632, 0.923, 9.362], [8.342, 5.941, 8.784], [5.242, 6.491, 11.551], [9.146, 4.997, 9.817], [0.071, 2.704, 6.516], [8.96, 0.892, 5.54], [1.864, 4.142, 9.503], [10.256, 9.108, 13.113], [1.369, 2.361, 16.392], [0.899, 6.257, 12.939], [9.948, 10.167, 6.007], [8.339, 5.241, 7.343], [8.464, 3.611, 5.325], [7.846, 1.392, 8.897], [0.437, 5.34, 14.149], [9.231, 9.504, 14.273], [2.677, 1.263, 13.261], [4.161, 2.634, 6.509], [5.199, 0.071, 7.658], [8.218, 5.172, 5.724], [0.951, 0.298, 6.005], [2.693, 2.35, 5.838], [10.4, 7.28, 5.725], [2.547, 5.174, 7.268], [3.906, 0.121, 8.636], [10.32, 8.702, 9.746], [8.208, 7.57, 8.625], [5.4, 6.366, 7.191], [3.919, 6.022, 5.141], [6.625, 0.3, 8.366], [1.715, 1.569, 8.166], [3.292, 1.741, 10.584], [4.995, 1.237, 6.532], [9.597, 8.398, 8.356], [3.162, 4.442, 8.596], [3.12, 7.67, 7.069], [1.366, 6.71, 5.323], [8.812, 3.653, 10.783], [7.79, 4.61, 18.256], [1.849, 9.774, 23.855], [1.85, 6.276, 23.859], [7.957, 7.858, 18.091], [3.826, 4.634, 19.685], [1.847, 2.774, 23.855], [6.582, 9.621, 18.225], [0.051, 6.287, 20.155], [4.061, 0.979, 19.727], [2.716, 1.019, 18.13], [10.462, 1.157, 18.118], [2.899, 2.753, 20.026], [6.004, 2.874, 16.389], [4.254, 4.526, 21.846], [5.291, 9.625, 16.479], [9.503, 4.532, 21.844], [3.0, 8.025, 23.431], [7.94, 10.169, 16.899], [2.859, 9.714, 19.876], [9.507, 8.024, 21.846], [2.884, 6.384, 19.761], [2.996, 1.024, 23.428], [6.775, 1.027, 22.042], [9.355, 8.881, 16.344], [0.414, 9.774, 22.326], [5.664, 6.276, 22.33], [3.985, 7.995, 19.756], [9.372, 7.953, 19.705], [9.5, 1.031, 21.843], [1.529, 4.526, 22.041], [9.54, 9.778, 23.794], [9.538, 2.778, 23.795], [8.109, 6.323, 20.128], [9.542, 6.276, 23.801], [5.298, 4.803, 18.02], [3.192, 9.866, 14.947], [1.437, 9.843, 18.381], [9.385, 4.58, 19.678], [6.779, 4.527, 22.04], [0.037, 4.29, 18.122], [0.141, 2.777, 20.218], [5.394, 7.865, 18.295], [4.25, 1.026, 21.845], [7.101, 6.276, 23.858], [4.291, 9.777, 23.803], [0.216, 9.804, 20.151], [6.542, 2.922, 18.47], [8.246, 1.026, 23.427], [5.388, 9.76, 20.169], [4.291, 6.273, 23.799], [8.25, 8.025, 23.43], [1.534, 8.025, 22.039], [2.996, 4.524, 23.429], [7.098, 2.778, 23.856], [6.781, 8.024, 22.041], [5.66, 2.777, 22.329], [7.1, 9.774, 23.856], [9.321, 0.947, 19.818], [5.64, 1.054, 18.353], [5.662, 9.775, 22.33], [8.128, 2.496, 19.56], [8.132, 9.862, 19.689], [0.411, 2.776, 22.326], [5.4, 6.202, 20.235], [8.248, 4.526, 23.429], [1.525, 1.025, 22.039], [1.476, 2.861, 18.499], [0.413, 6.277, 22.33], [5.403, 2.97, 20.096], [6.751, 6.318, 18.706], [4.256, 8.031, 21.848], [4.288, 2.775, 23.798], [8.537, 5.717, 14.059], [9.428, 1.803, 15.491], [4.279, 5.293, 13.31], [1.077, 5.803, 16.546], [2.809, 8.53, 17.543], [0.573, 10.216, 16.286], [2.709, 4.314, 18.028], [9.441, 7.047, 15.797], [6.279, 5.346, 15.162], [3.859, 4.199, 15.504], [2.982, 7.933, 11.019], [0.04, 8.354, 18.039], [8.345, 3.851, 12.295], [8.4, 1.508, 13.518], [10.245, 7.51, 12.762], [5.336, 4.448, 16.201], [3.68, 1.685, 15.788], [3.908, 8.718, 16.134], [3.789, 9.584, 12.296]]}, "structure_after_r2SCAN": {"cell_angstrom": [10.5, 10.5, 29.0], "elements": "O Si O Si O O O Si Si Si Si O O O O O O O Si O O O O O O O O Si Si O O O Si Si Si Si O O O O O Si O Si Si O O Si O O O Si Si Si O O Si O O O O O O O O O O Si Si O O Si O O O O Hf O Hf O Hf O O O O O O O Hf O O O O Hf O Hf Hf Hf Hf Hf O O O O O O O O Hf Hf O O O O O O O O Hf Hf O O Hf O Hf O O Hf O Hf O Hf O O Hf O Hf O Hf Hf O Hf O O Sr O Sr Sr O O O O O O Sr O O Sr O V Sr V O", "tags": "1110001101110111100011001101110100101100111100011110000000010000010000011221121111111212211212212211222212111121112221121222222221121121221211221111111111111111111", "positions_angstrom": [[10.327, 3.051, 10.808], [2.6, 10.384, 13.606], [7.695, 2.54, 10.09], [8.991, 2.382, 6.244], [5.299, 9.043, 7.143], [9.316, 6.219, 5.158], [1.289, 9.468, 13.492], [10.359, 10.295, 10.247], [4.609, 7.704, 7.726], [0.107, 2.139, 16.184], [3.12, 2.308, 12.167], [1.489, 0.008, 10.069], [9.418, 9.768, 7.506], [9.957, 10.293, 11.791], [6.787, 5.741, 9.388], [2.377, 6.925, 12.587], [4.202, 5.213, 9.543], [3.86, 3.095, 8.031], [1.38, 1.75, 6.603], [6.755, 5.609, 5.151], [4.235, 7.937, 15.549], [4.801, 7.673, 9.304], [10.026, 8.776, 5.157], [5.055, 3.831, 5.892], [2.222, 3.673, 11.952], [9.197, 0.642, 9.483], [8.08, 2.36, 7.598], [5.413, 6.247, 9.99], [1.063, 4.113, 10.888], [0.561, 5.559, 11.365], [10.437, 7.407, 7.356], [4.405, 2.743, 13.002], [5.292, 5.45, 5.824], [2.692, 6.386, 6.175], [2.641, 0.942, 9.35], [8.342, 5.941, 8.784], [5.308, 6.607, 11.509], [9.059, 4.958, 9.832], [0.071, 2.704, 6.516], [8.96, 0.892, 5.54], [1.826, 4.154, 9.45], [10.243, 9.256, 13.039], [1.404, 3.114, 16.143], [0.841, 6.468, 12.715], [9.948, 10.167, 6.007], [8.339, 5.241, 7.343], [8.464, 3.611, 5.325], [7.847, 1.412, 8.909], [0.557, 5.689, 14.075], [9.191, 9.798, 14.122], [2.171, 1.409, 13.177], [4.161, 2.634, 6.509], [5.199, 0.071, 7.658], [8.218, 5.172, 5.724], [0.951, 0.298, 6.005], [2.693, 2.35, 5.838], [10.4, 7.28, 5.725], [2.547, 5.174, 7.268], [3.906, 0.121, 8.636], [10.302, 8.738, 9.73], [8.208, 7.57, 8.625], [5.4, 6.366, 7.191], [3.919, 6.022, 5.141], [6.625, 0.3, 8.366], [1.715, 1.569, 8.166], [3.27, 1.742, 10.607], [4.995, 1.237, 6.532], [9.597, 8.398, 8.356], [3.162, 4.442, 8.596], [3.12, 7.67, 7.069], [1.366, 6.71, 5.323], [8.751, 3.628, 10.856], [7.844, 5.526, 17.925], [1.89, 10.695, 23.601], [1.891, 7.197, 23.605], [8.006, 8.761, 17.784], [3.873, 5.53, 19.454], [1.888, 3.695, 23.601], [6.63, 10.56, 17.804], [0.094, 7.198, 19.899], [4.11, 1.848, 19.488], [2.774, 1.843, 17.899], [10.508, 2.034, 17.911], [2.952, 3.617, 19.77], [6.03, 3.715, 16.165], [4.295, 5.448, 21.592], [5.197, 10.702, 16.207], [9.544, 5.453, 21.59], [3.04, 8.946, 23.177], [7.857, 10.85, 16.266], [2.859, 10.648, 19.746], [9.548, 8.945, 21.592], [2.949, 7.26, 19.635], [3.037, 1.946, 23.174], [6.815, 1.948, 21.788], [9.364, 9.388, 16.187], [0.454, 10.695, 22.072], [5.705, 7.197, 22.076], [4.003, 8.908, 19.5], [9.42, 8.826, 19.474], [9.541, 1.952, 21.589], [1.57, 5.448, 21.787], [9.581, 10.699, 23.54], [9.579, 3.7, 23.541], [8.148, 7.217, 19.807], [9.582, 7.197, 23.547], [5.336, 5.703, 17.749], [2.945, 10.37, 15.191], [1.454, 10.706, 18.212], [9.46, 5.476, 19.368], [6.819, 5.449, 21.786], [0.099, 5.152, 17.809], [0.201, 3.706, 19.949], [5.39, 8.814, 17.895], [4.291, 1.947, 21.591], [7.142, 7.197, 23.604], [4.332, 10.698, 23.549], [0.22, 10.71, 19.918], [6.574, 3.848, 18.233], [8.286, 1.948, 23.173], [5.411, 10.621, 19.886], [4.332, 7.195, 23.545], [8.291, 8.946, 23.175], [1.574, 8.947, 21.785], [3.037, 5.445, 23.175], [7.138, 3.699, 23.602], [6.822, 8.946, 21.787], [5.701, 3.698, 22.075], [7.14, 10.696, 23.602], [9.357, 1.892, 19.593], [5.761, 1.964, 18.146], [5.702, 10.696, 22.076], [8.192, 3.457, 19.291], [8.174, 10.864, 19.219], [0.452, 3.698, 22.072], [5.47, 7.169, 19.934], [8.289, 5.448, 23.175], [1.566, 1.946, 21.785], [1.543, 3.725, 18.238], [0.454, 7.198, 22.076], [5.459, 3.919, 19.853], [6.785, 7.218, 18.39], [4.297, 8.953, 21.594], [4.328, 3.697, 23.544], [8.811, 5.266, 14.668], [9.345, 2.818, 15.458], [4.094, 5.223, 12.924], [1.392, 6.597, 16.225], [2.867, 9.264, 17.63], [0.398, 11.029, 16.051], [2.775, 5.193, 17.796], [9.631, 7.55, 15.737], [6.249, 6.024, 14.867], [3.792, 4.888, 15.262], [3.415, 8.415, 11.18], [0.112, 9.187, 17.856], [8.288, 3.808, 12.367], [7.969, 1.467, 14.054], [10.221, 7.709, 12.557], [5.271, 5.262, 15.934], [3.722, 2.298, 15.53], [4.025, 9.385, 16.259], [3.83, 10.002, 12.724]]}, "run_times": ["melt and quench of 2 cells with the learned potential PET-MAD, 64 runs (163 atoms): 2,560 to 5,248 s each on 4 vCPUs (AMD EPYC, Intel Xeon).", "r²SCAN relaxation, 128 runs (163 atoms): 107 to 1,574 s each on 16 vCPUs (AMD EPYC, Intel Xeon).", "HSE06 single point, 4 runs (163 atoms): 439 to 1,027 s each on 16 vCPUs (AMD EPYC, Intel Xeon)."]}